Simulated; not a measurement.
{"formula": "Zr2CSe", "space_group": "R3m", "property": "electric field gradients and quadrupole couplings", "method": {"name": "r²SCAN", "program": "dft", "known_error": "In our tests on 74 crystals, 83 quadrupole couplings of various elements lay typically 10% from the measured ones, and within 25% four times in five, though small ones can be far off."}, "notes": ["The gradients are for atoms at rest. Vzz is the tensor's principal value of largest size. A coupling is the size of eQVzz/h, for the isotope's tabulated quadrupole moment Q (Stone, IAEA, INDC(NDS)-0833, 2021). A site's number counts its element's sites in the structure's order."], "caution": "Some of these results are doubtful; see the notes after them.", "structure": {"cell": {"a": 3.462, "c": 19.038}, "sites": [["Zr", "3a", 0, 0, 0], ["Zr", "3a", 0, 0, 0.2048], ["C", "3a", 0, 0, 0.5982], ["Se", "3a", 0, 0, 0.7685]], "relaxed_in": "r²SCAN", "starting_structure": "a calculated one from the Alexandria database"}, "values": {"sites": {"Zr1": {"Vzz_1e21_V_per_m2": 1.86, "asymmetry": 0.0, "Vzz_axis": "along c", "isotope": "91Zr", "quadrupole_coupling_size_MHz": 7.9, "highest_NQR_line_MHz": 2.37}, "Zr2": {"Vzz_1e21_V_per_m2": 3.1, "asymmetry": 0.0, "Vzz_axis": "along c", "isotope": "91Zr", "quadrupole_coupling_size_MHz": 13.2, "highest_NQR_line_MHz": 3.95}, "C": {"Vzz_1e21_V_per_m2": 0.2, "asymmetry": 0.0}, "Se": {"Vzz_1e21_V_per_m2": 6.19, "asymmetry": 0.0}}}, "ground_state": {"method": "r²SCAN", "program": "dft", "energy_above_hull_meV_per_atom": 22, "magnetic_order": "none"}, "notes_on_the_results": {"notes": ["At C and Se, a coarser mesh of k-points may change the gradient by up to a quarter, or by 0.04 × 10²¹ V/m² where it is small.", "The remaining notes are on the crystal's structure and ground state.", "The crystal lies 22 meV per atom above another structure of this formula, one built by analogy with a form of Zr₂CS, in space group P6_3/mmc."]}, "run_times": {"this_property": ["r²SCAN single point with electric field gradients (4 atoms, 16,384 k-points): 19 s on 16 vCPUs (AMD EPYC).", "r²SCAN single point with electric field gradients (4 atoms, 6,250 k-points): 38 s on 4 vCPUs (Intel Xeon).", "Together these used 7.6 vCPU-minutes."]}}